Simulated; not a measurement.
{"formula": "EuY3V4O16", "space_group": "C222", "property": "Bader charges", "method": {"name": "r²SCAN, with Bader's analysis of the density", "program": "our DFT code", "known_error": "In our tests on over 100 crystals, our DFT code's and VASP's mean charges of an element differed by 0.01 e in the median, and by about 0.3 e at most, in perchlorates, where our DFT code's match a calculation with all the electrons."}, "notes": ["A Bader charge is not an oxidation state: in a salt it's usually smaller, and in an alloy it also counts how the atoms share the space.", "Our own script averages the atoms' charges, and gives any maximum of the density on a bond between two like atoms of a non-metal or metalloid to those atoms.", "The remaining notes are on the crystal's structure and ground state.", "r²SCAN puts Eu's filled 4f levels too high, which narrows the gap of a compound of divalent Eu or closes it, and its volume can be 5% too small. It also binds trivalent Eu too weakly, by about 0.6 eV for each Eu atom beyond its usual error, in our test against measurement.", "Beside the open 4f shell of trivalent Ce, Eu or Yb, the gap in r²SCAN usually opens at the 4f levels, and was 4 to 8 times too narrow in our tests on five oxides.", "r²SCAN can choose the wrong magnetic order, or give one to a crystal that really has none."], "caution": "The crystal's structure or ground state is in some doubt; see the notes after the results.", "values": {"mean_charges_e": {"Eu": 2.2, "Y": 2.32, "V": 2.27, "O": -1.14}, "mean_basin_volumes_Å3": {"Eu": 14.3, "Y": 12.0, "V": 7.4, "O": 15.2}}, "structure": {"cell": {"a": 6.303, "b": 10.108, "c": 10.137}, "sites": [["Eu", "2a", 0, 0, 0], ["Y", "2c", 0.5, 0, 0.5], ["Y", "4k", 0.25, 0.25, 0.2516], ["V", "2b", 0, 0.5, 0], ["V", "2d", 0, 0, 0.5], ["V", "4k", 0.25, 0.25, 0.7468], ["O", "8l", 0.0752, 0.1593, 0.838], ["O", "8l", 0.0766, 0.3424, 0.656], ["O", "8l", 0.1707, 0.4069, 0.092], ["O", "8l", 0.1731, 0.0919, 0.4083]], "relaxed_in": "r²SCAN", "starting_structure": "a guess, made by putting other elements into another crystal's structure, and relaxing or resizing it with learned potentials"}, "ground_state": {"method": "r²SCAN", "program": "our DFT code", "energy_above_hull_meV_per_atom": 1, "magnetic_order": "ferromagnetic", "kind_of_order_is_decided_in_this_method": false}, "notes_on_the_results": {"notes": ["The remaining notes are on the crystal's structure and ground state.", "Its Eu has a moment of about 6 μB, which marks it as trivalent, or nearly so. The real trivalent ion has no moment in its ground state, since its orbital moment, which is left out here, cancels its spin. r²SCAN also puts its one empty majority-spin 4f level at or just above the Fermi level, which closes any real gap or makes it far too narrow.", "The magnetic order is undecided, since the lowest states are too close to rank with confidence.", "The gap depends on the order: in r²SCAN and on the same k-points, another state, with opposed spins and no net moment, has a gap that is 0.06 eV wider."]}, "run_times": {"this_property": ["Our DFT code, r²SCAN single point with Bader charges (24 atoms, 144 k-points, spin-polarised): 2.5 min on 16 vCPUs (Intel Xeon)."]}}